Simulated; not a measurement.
{"material": "amorphous Fe₅₆Co₂₄B₂₀", "nominal_atomic_percent": {"B": 20.0, "Co": 24.0, "Fe": 56.0}, "how_its_cells_were_made": "The learned potential PET-OMat-S 1.0 cooled 4 melts of about 100 atoms (starting temperature 2500 to 2800 K) at 68 to 78 K/ps, with its pressure corrected to DFT's, to 45% of their starting temperature, and then to 300 K in a few ps. VASP, in r²SCAN at one k-point, with collinear spin from a ferromagnetic start, then relaxed each glass's atoms and volume at 0 K. So fast a quench leaves more disorder than a real glass has, and the composition may really crystallise or unmix.", "cell": "Number 3 of 4. One cell's values scatter about the glass's.", "atoms_in_the_cell": {"B": 20, "Co": 24, "Fe": 56}, "structure": {"method": "A learned potential's quench, relaxed in r²SCAN by VASP.", "cubic_cell_side_angstrom": 10.125, "positions_angstrom": {"B": [[1.68, 7.88, 5.34], [2.62, 4.48, 0.47], [7.73, 5.87, 2.71], [5.45, 0.75, 7.73], [5.43, 9.0, 1.37], [4.15, 0.2, 4.14], [0.7, 2.29, 3.59], [0.79, 3.48, 7.85], [9.15, 8.88, 6.56], [7.07, 6.27, 9.99], [5.81, 2.94, 2.42], [3.05, 5.5, 4.24], [5.89, 0.58, 4.23], [8.86, 9.91, 3.09], [6.23, 5.91, 6.23], [8.46, 7.82, 7.82], [0.82, 6.8, 9.1], [4.03, 5.29, 1.12], [5.71, 3.27, 9.67], [0.6, 7.39, 0.61]], "Co": [[4.2, 3.11, 1.16], [3.98, 8.82, 0.03], [2.15, 9.63, 4.42], [0.94, 2.2, 5.84], [2.69, 0.18, 8.54], [5.82, 4.34, 7.55], [4.95, 8.81, 8.11], [2.65, 6.63, 0.23], [2.39, 7.91, 8.31], [6.22, 6.26, 4.03], [4.27, 2.19, 8.75], [7.41, 3.96, 3.08], [7.07, 2.46, 0.88], [3.47, 9.38, 2.39], [4.18, 4.62, 9.28], [7.89, 7.43, 5.86], [1.76, 9.04, 0.44], [8.01, 7.95, 3.38], [5.2, 0.97, 2.28], [4.95, 2.49, 6.59], [6.9, 2.09, 8.41], [0.81, 1.48, 8.05], [6.73, 6.84, 8.03], [5.18, 0.02, 5.91]], "Fe": [[7.15, 9.51, 7.47], [5.59, 7.83, 5.86], [1.07, 6.22, 4.26], [0.93, 0.27, 2.53], [7.41, 1.63, 3.46], [6.72, 4.01, 5.29], [4.41, 7.09, 2.09], [2.84, 3.49, 7.02], [4.47, 4.88, 5.57], [10.08, 8.95, 8.73], [7.28, 9.97, 1.74], [8.82, 5.75, 4.5], [5.6, 0.57, 9.93], [2.0, 5.26, 8.37], [5.66, 8.78, 3.48], [5.09, 6.79, 9.9], [4.67, 4.68, 3.17], [1.06, 9.58, 6.58], [9.66, 6.66, 2.25], [9.22, 1.88, 2.0], [4.34, 6.36, 7.6], [0.25, 7.03, 6.92], [9.76, 5.05, 8.56], [2.3, 5.33, 2.38], [7.62, 9.63, 4.91], [7.05, 8.6, 9.73], [9.72, 0.76, 4.62], [1.5, 2.93, 1.65], [8.82, 3.07, 7.29], [7.41, 4.46, 9.13], [9.51, 2.91, 9.74], [8.92, 6.95, 9.69], [9.38, 8.97, 1.23], [3.08, 0.99, 0.76], [2.49, 6.12, 6.16], [9.98, 8.42, 4.5], [2.83, 1.62, 3.28], [3.33, 8.66, 6.37], [3.06, 1.14, 5.97], [9.05, 0.75, 6.98], [0.66, 0.9, 0.17], [1.67, 7.84, 2.46], [6.88, 7.32, 1.57], [8.99, 3.11, 4.81], [2.14, 2.9, 9.43], [8.22, 5.29, 6.79], [8.51, 4.77, 1.06], [0.47, 4.63, 6.1], [0.68, 5.18, 0.56], [10.1, 4.27, 2.99], [3.61, 7.47, 4.27], [2.16, 3.69, 4.43], [8.37, 0.66, 9.63], [6.06, 4.87, 1.16], [7.03, 1.64, 5.95], [4.9, 2.46, 4.28]]}}, "density": {"method": "The volume that VASP's r²SCAN gave after the learned potential's quench.", "known_error": "Against 31 measured amorphous metals it was 3% high on average, and its root-mean-square error in a change was 9%.", "g_per_cm3": 7.61}}